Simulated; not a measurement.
{"formula": "TlBaVSe4", "space_group": "P2_1/m", "property": "Bader charges", "method": {"name": "r²SCAN+rVV10, with Bader's analysis of the density", "program": "our DFT code", "known_error": "In our tests on over 100 crystals, our DFT code's and VASP's mean charges of an element differed by 0.01 e in the median, and by about 0.3 e at most, in perchlorates, where our DFT code's match a calculation with all the electrons."}, "notes": ["Sites are numbered by element in the order of the structure's list, and are given only where an element's atoms differ by 0.05 e or more.", "A Bader charge is not an oxidation state: in a salt it's usually smaller, and in an alloy it also counts how the atoms share the space.", "Our own script averages the atoms' charges, and gives any maximum of the density on a bond between two like atoms of a non-metal or metalloid to those atoms.", "The values leave out spin–orbit coupling.", "The remaining notes are on the crystal's structure and ground state.", "The gap in r²SCAN+rVV10 is typically 20 to 30% too narrow, by our tests."], "structure": {"cell": {"a": 6.894, "b": 6.95, "c": 9.234, "beta": 108.37}, "sites": [["Tl", "2e", 0.2006, 0.25, 0.4217], ["Ba", "2e", 0.2804, 0.25, 0.9679], ["V", "2e", 0.6833, 0.25, 0.7834], ["Se", "2e", 0.8412, 0.25, 0.043], ["Se", "2e", 0.9055, 0.25, 0.6494], ["Se", "4f", 0.4722, 0.5067, 0.7175]], "relaxed_in": "r²SCAN+rVV10", "starting_structure": "a calculated one from the Alexandria database"}, "values": {"mean_charges_e": {"Tl": 0.64, "Ba": 1.45, "V": 1.41, "Se": -0.88}, "charges_of_unlike_sites_e": {"Se1": -1.0, "Se2": -0.83, "Se3": -0.84}, "mean_basin_volumes_Å3": {"Tl": 31.4, "Ba": 27.1, "V": 10.6, "Se": 35.2}}, "ground_state": {"method": "r²SCAN+rVV10", "program": "our DFT code", "energy_above_hull_meV_per_atom": 0, "magnetic_order": "none"}, "run_times": {"this_property": ["Our DFT code, r²SCAN+rVV10 single point with Bader charges (14 atoms, 96 k-points): 31 s on 16 vCPUs (Intel Xeon)."]}}